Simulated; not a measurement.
{"formula": "KNiAsO4·H2O", "space_group": "Pmn2_1", "property": "electric field gradients and quadrupole couplings", "method": {"name": "r²SCAN+U (U = 2.4 eV on Ni)", "program": "our DFT code", "known_error": "In our tests on 74 crystals, none a known magnet or with a U, 83 quadrupole couplings lay typically 10% from the measured ones, but small ones can be far off, and in four salts with nearly degenerate d orbitals Fe's Mössbauer splittings were mostly 1.6 to 3 times too large."}, "notes": ["The gradients are for atoms at rest. Vzz is the tensor's principal value of largest size. A coupling is the size of eQVzz/h, for the isotope's tabulated quadrupole moment Q (Stone, IAEA, INDC(NDS)-0833, 2021). A site's number counts its element's sites in the structure's order.", "The gradient at Ni is less sure than the known error says. In our repeats of gradients over 0.3 × 10²¹ V/m² that passed our other checks, our DFT code's and VASP's sizes differed by over a quarter at 17 of 48 sites of Ni and 12 of 44 of Ir, against 4% of all others.", "The gradients are those of the magnetic state, whose order, uneven filling of the orbitals or slight distortion can give a site a gradient or an asymmetry that the structure's symmetry forbids. Where it makes a site's atoms differ, the largest is given. An NQR line leaves out the hyperfine field of that order, which would split it.", "Our tests had no ²H. Where water or a CH₃, NH₃ or NH₄ group turns, a measured coupling is an average, and can be far smaller.", "The remaining notes are on the crystal's structure and ground state.", "In our tests on oxides of divalent Mn or Ni, the gap in r²SCAN with a U was mostly too narrow, by up to 1.8 eV.", "r²SCAN+U can choose the wrong magnetic order, or give one to a crystal that really has none."], "caution": "Some of these results are doubtful; see the notes after them.", "structure": {"cell": {"a": 5.641, "b": 8.417, "c": 4.838}, "sites": [["K", "2a", 0, 0.0471, 0], ["Ni", "2a", 0, 0.4864, 0.1337], ["H", "4b", 0.1381, 0.3103, 0.5373], ["As", "2a", 0, 0.7126, 0.5623], ["O", "2a", 0, 0.2956, 0.4178], ["O", "2a", 0, 0.6882, 0.9071], ["O", "2a", 0, 0.9068, 0.4947], ["O", "4b", 0.2344, 0.6171, 0.4061]], "relaxed_in": "r²SCAN+U (U = 2.4 eV on Ni)", "starting_structure": "a calculated one from the Open Quantum Materials Database"}, "values": {"sites": {"K": {"Vzz_1e21_V_per_m2": -1.44, "asymmetry": 0.38, "isotope": "39K", "quadrupole_coupling_size_MHz": 2.1, "highest_NQR_line_MHz": 1.07}, "Ni": {"Vzz_1e21_V_per_m2": -1.18, "asymmetry": 0.01, "isotope": "61Ni", "quadrupole_coupling_size_MHz": 4.6, "highest_NQR_line_MHz": 2.3}, "H": {"Vzz_1e21_V_per_m2": 3.58, "asymmetry": 0.07, "isotope": "2H", "quadrupole_coupling_size_MHz": 0.248, "highest_NQR_line_MHz": 0.19}, "As": {"Vzz_1e21_V_per_m2": -5.69, "asymmetry": 0.86, "Vzz_axis": "towards a neighbouring O", "isotope": "75As", "quadrupole_coupling_size_MHz": 42.8, "highest_NQR_line_MHz": 23.9}, "O1": {"Vzz_1e21_V_per_m2": -12.1, "asymmetry": 0.83, "isotope": "17O", "quadrupole_coupling_size_MHz": 7.48, "highest_NQR_line_MHz": 2.04}, "O2": {"Vzz_1e21_V_per_m2": 12.8, "asymmetry": 0.2, "isotope": "17O", "quadrupole_coupling_size_MHz": 7.95, "highest_NQR_line_MHz": 2.37}, "O3": {"Vzz_1e21_V_per_m2": 13.0, "asymmetry": 0.16, "isotope": "17O", "quadrupole_coupling_size_MHz": 8.06, "highest_NQR_line_MHz": 2.4}, "O4": {"Vzz_1e21_V_per_m2": 11.0, "asymmetry": 0.51, "isotope": "17O", "quadrupole_coupling_size_MHz": 6.83, "highest_NQR_line_MHz": 1.96}}}, "ground_state": {"method": "r²SCAN+U", "program": "our DFT code", "energy_above_hull_meV_per_atom": 3, "magnetic_order": "antiferromagnetic"}, "notes_on_the_results": {"notes": ["By Löwdin's projections, As's p orbital along the axis of Vzz holds 0.68 electrons, and the two across it 0.69 each on average. These counts move charge from anions to cations, so they compare only between sites with like neighbours, and to about 0.03 electron. In our tests an imbalance of under 0.2 electron followed the gradient poorly.", "Where the asymmetry is near 1, Vzz's sign and axis say little."]}, "run_times": {"this_property": ["Our DFT code, r²SCAN+U single point with electric field gradients (20 atoms, 180 k-points, spin-polarised): 92 s on 16 vCPUs (Intel Xeon).", "Our DFT code, r²SCAN+U single point (20 atoms, 180 k-points, spin-polarised): 62 s on 16 vCPUs (Intel Xeon).", "Together these used 41 vCPU-minutes."]}}